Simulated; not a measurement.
{"formula": "Pb2Mn2O5", "space_group": "Pnma", "property": "magnetocrystalline anisotropy and orbital moments", "method": {"name": "r²SCAN with spin–orbit coupling, in the projected form, by second variation, without the spins' canting", "program": "dft", "known_error": "Our tests hardly cover such a crystal, and so don't give its error. r²SCAN has no unique form for spins that can tilt. On 60 random magnets with small cells, in the DFT code but with older PAW data and coarser k-meshes, the spin–orbit part in its multicollinear form, which we trust less, differed from the projected form's by a median of 21%, and had the other sign for 6."}, "notes": ["The anisotropy is for 0 K, and includes the dipolar energy. We haven't tested the orbital moments against measurements.", "The remaining notes are on the crystal's structure and ground state.", "In our tests on oxides, the gap in r²SCAN with a U missed measured ones by 0.5 eV on average, and was about as often too wide as too narrow.", "r²SCAN+U can choose the wrong magnetic order, or give one to a crystal that really has none."], "caution": "Some of these results are doubtful; see the notes after them.", "values": {"anisotropy_constant_MJ_per_m3": 0.29, "anisotropy_energy_meV_per_magnetic_atom": 0.11, "easy_axis": "a", "hard_axis": "b", "direction_is_clear_of_the_known_error": null, "orbital_moments_μB": {"spins along a": {"Mn1": -0.013, "Mn2": -0.013, "O2": 0.001}, "spins along c": {"Mn1": -0.009, "Mn2": -0.012, "O2": 0.002}}}, "structure": {"cell": {"a": 5.835, "b": 3.79, "c": 21.796}, "sites": [["Pb", "4c", 0.0755, 0.25, 0.0707], ["Pb", "4c", 0.1447, 0.25, 0.3111], ["Mn", "4c", 0.4305, 0.25, 0.9501], ["Mn", "4c", 0.3966, 0.25, 0.6856], ["O", "4c", 0.0603, 0.25, 0.1762], ["O", "4c", 0.1024, 0.25, 0.4715], ["O", "4c", 0.1941, 0.25, 0.8934], ["O", "4c", 0.2011, 0.25, 0.6124], ["O", "4c", 0.1555, 0.25, 0.7574]], "relaxed_in": "r²SCAN+U (U = 1.7 eV on Mn)", "starting_structure": "a calculated one from the Materials Project"}, "ground_state": {"method": "r²SCAN+U", "program": "dft", "energy_above_hull_meV_per_atom": 50, "magnetic_order": "antiferromagnetic"}, "notes_on_the_results": {"notes": ["In the calculated order, spins are opposed in all of the Mn1–Mn1 pairs at 3.00 Å and in none at 3.79 Å. An element's sites are numbered as they come in the structure. The real crystal's pattern can be another.", "These values may be far off, even in sign, since it is an insulator whose Mn has 4 of one spin's d orbitals, and none of the other's, over 80% full.", "Spin–orbit coupling is added to the collinear state by second variation. In r²SCAN the spin moments within atomic spheres are Mn1 ±3.16, Mn2 ±3.32, O3 ±0.03, O4 ±0.09, O5 ±0.06 μB. This calculation leaves out the U, so its moments and gap differ from the ground state's. Without spin–orbit coupling, and on a rough k-mesh, the gap is about 0.3 eV.", "The easiest direction comes out as a. Spins along c cost 0.109 meV per magnetic atom more, and along b, the hardest, 0.143. The barrier between the first two is K = 0.291 MJ/m³. In our tests on insulators semilocal functionals have missed by as much as this K, so which direction is easiest is in some doubt.", "In meV per magnetic atom, the energy along c less that along a is made of +0.035 from spin–orbit coupling in second variation and +0.075 from the dipolar fields between the atoms (without a sample's shape). Half the change in each element's spin–orbit energy is Pb −0.002, Mn +0.037, O −0.002. That splits what two elements cause together equally between them, and would add up to the first part if second order were exact.", "Orbital moments are means over a site's atoms, projected on orthogonalised (Löwdin) atomic orbitals, in second variation, and positive where parallel to the atom's spin.", "The dipolar part is summed over the spin density of the run without spin–orbit coupling. It leaves out each atom's field on itself, taking an atom to be all the points that lie nearest to it. With touching spheres as the atoms, it would be +0.079 meV per magnetic atom, in place of +0.075.", "In its projected form, r²SCAN sees the spin density only along the direction that is being tested, so a tilt of the spins away from that direction has no exchange field. Symmetry lets the spins cant when they lie along some of these directions. The projected form leaves out the energy of that canting, which can exceed the whole anisotropy, and reverse its sign. Second variation in the multicollinear form, which includes canting but can also give an ion a false anisotropy, above all one of spin ½, would make the whole energy along c less that along a +0.093 meV per magnetic atom, in place of +0.109.", "The finest k-mesh has 336 points, with a smearing of 0.05 eV. The directions are compared by their free energies at that smearing. The PAW data and the cutoff, of 594 eV, are the defaults of the DFT code.", "The remaining notes are on the crystal's structure and ground state.", "The crystal's relaxation moved far from the starting structure.", "The ground state's band edges weren't searched for again with spin–orbit coupling, so its gap with that may be too wide."]}, "run_times": {"this_property": ["r²SCAN single point (36 atoms, 42 k-points, spin-polarised): 89 s on 8 vCPUs (Intel Xeon).", "NumPy and SciPy, dipolar sum over the spin density: 42 s on 8 vCPUs (Intel Xeon).", "r²SCAN single point with force-theorem magnetic anisotropy, continued from the converged state, 3 runs (36 atoms, 42 k-points, spin-polarised): from 5.4 min to 24 min (336-point k-mesh for the non-self-consistent bands) on 8 vCPUs (Intel Xeon), summing to 46 min.", "Together these used 6.4 vCPU-hours."]}}